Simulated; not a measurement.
{"formula": "Ca3Zn2Ga4", "space_group": "C2/m", "property": "relaxed structure and formation energy", "method": {"name": "r²SCAN", "program": "dft", "known_error": "On alloys and other crystals with few anions or none in our tests, it missed measured formation enthalpies by 0.05 eV per atom and volumes by 1.5% on average. Its competing phases and elements may have used any of our builds. Put on one zero, their energies agreed within 0.13 meV per atom in nine of ten, but about one magnetic run in fifty ended in another state."}, "notes": ["DFT took every step of the relaxation. No distortion of lower symmetry was looked for, except any that an order of spins or orbitals brings, so the crystal may be unstable against one.", "The hull is built from a list of measured and predicted phases of these elements, in the same method. Most of those were relaxed by a learned potential and then loosely by DFT, which in a few left the potential's cell as it was.", "The states at the Fermi level are averaged over about 0.1 eV.", "A label such as Ca1 counts that element's sites, in the structure's order.", "The formation energy is relative to fcc Ca, hcp Zn and α-Ga.", "Our list of phases has no other structure of this formula, so none was compared."], "values": {"formation_energy_eV_per_atom": -0.51, "energy_above_hull_meV_per_atom": 17, "cohesive_energy_eV_per_atom": 2.79, "band_gap_eV": 0.0, "states_at_fermi_level_per_eV_per_atom": 0.32, "unenhanced_sommerfeld_coefficient_mJ_per_K2_per_mol_of_atoms": 0.76, "density_g_per_cm3": 4.56, "volume_Å3_per_atom": 21.46, "magnetic_order": "none", "dimensions_of_bonding": 3, "is_polar": false, "nearest_neighbours_Å": {"Zn–Ga": 2.53, "Ca–Ga": 3.1}, "neighbours": {"Ca1": "8 Ga (2 at 3.15, 4 at 3.21 and 2 at 3.38 Å) and 4 Zn at 3.49 Å", "Ca2": "8 Ga at 3.10 to 3.26 Å, 4 Zn (2 at 3.11, 1 at 3.14 and 1 at 3.19 Å) and 1 Ca at 3.67 Å", "Zn": "4 Ga (3 at 2.53 and 1 at 3.07 Å) and 6 Ca at 3.11 to 3.49 Å", "Ga1": "3 Zn (2 at 2.53 and 1 at 3.07 Å), 1 Ga at 2.67 Å and 6 Ca at 3.10 to 3.38 Å", "Ga2": "1 Zn at 2.53 Å, 2 Ga at 2.57 Å and 6 Ca at 3.11 to 3.21 Å"}, "shortest_distances_of_other_pairs_Å": {"Zn–Zn": 3.89}, "lowest_mixture_of_other_formulas": [{"formula": "Ca2ZnGa3", "space_group": "Cm", "share_of_atoms": 0.667, "formation_energy_eV_per_atom": -0.546, "structure_is_from": "the Materials Project"}, {"formula": "CaZnGa", "space_group": "Imm2", "share_of_atoms": 0.333, "formation_energy_eV_per_atom": -0.49, "structure_is_from": "our own calculations"}], "energy_above_that_mixture_meV_per_atom": 17}, "structure": {"cell": {"a": 10.771, "b": 4.392, "c": 8.56, "beta": 107.46}, "sites": [["Ca", "2a", 0, 0, 0], ["Ca", "4i", 0.3562, 0, 0.3188], ["Zn", "4i", 0.3481, 0, 0.6826], ["Ga", "4i", 0.0844, 0, 0.4132], ["Ga", "4i", 0.2728, 0, 0.9358]], "relaxed_in": "r²SCAN", "before_relaxation": {"source": "a calculated one from the Alexandria database", "space_group": "C2/m", "cell": {"a": 10.815, "b": 4.458, "c": 8.637, "beta": 108.29}, "sites": [["Ca", "2a", 0, 0, 0], ["Ca", "4i", 0.3533, 0, 0.3204], ["Zn", "4i", 0.3523, 0, 0.6858], ["Ga", "4i", 0.0812, 0, 0.4102], ["Ga", "4i", 0.2741, 0, 0.9362]]}}, "notes_on_the_results": {"notes": ["No moments survive from a start with parallel spins."]}, "run_times": {"relaxation_and_ground_state": ["The learned potential PET-MAD, first guess at the structure, which DFT may not use (9 atoms): 11 s on 4 vCPUs (AMD EPYC).", "r²SCAN single point, 4 runs (9 atoms): from 9 s (192 k-points, light settings) to 15 s (50 k-points, spin-polarised) on 4 vCPUs (AMD EPYC), summing to 52 s.", "r²SCAN single point, 4 runs (9 atoms): from 8 s (192 k-points, spin-polarised, light settings) to 12 s (480 k-points) on 16 vCPUs (AMD EPYC), summing to 38 s.", "r²SCAN relaxation, 4 runs (9 atoms, 5 steps): from 13 s (240 k-points) to 19 s (480 k-points) on 16 vCPUs (AMD EPYC), summing to 62 s.", "r²SCAN relaxation (9 atoms, 72 k-points, 5 steps): 20 s on 4 vCPUs (AMD EPYC).", "r²SCAN single point with band energies (9 atoms, 240 k-points, bands at 346 k-points): 18 s on 16 vCPUs (AMD EPYC).", "Together these used 37 vCPU-minutes."]}}